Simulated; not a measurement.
{"series": "H at the O vacancy of amorphous InGa₃Zn₂O₈ in a stack of amorphous Al₂O₃ on amorphous InGa₃Zn₂O₈, by its depth at interface 1, amorphous InGa₃Zn₂O₈ under amorphous Al₂O₃", "what_changes": "its depth, and with it the local bonds and strain, which differ from site to site", "about": "These values are gathered from the members' own records, and the series may have further members that aren't given here. A pair of members is compared in the methods that have both. The methods disagree on it if two put it in opposite orders, each by more than any stated margin, and it's otherwise too close to tell if one is within that margin. Signs are counted likewise. A percentage is null where the mean size is within the margin. Agreement between methods doesn't show that they're right.", "quantities": [{"quantity": "the binding energy against the free atoms or radicals, in eV, with the Fermi level at mid-gap in amorphous InGa₃Zn₂O₈"}, {"quantity": "the energy that passivation takes up, in eV, with atoms exchanged with their elements and the Fermi level at mid-gap in amorphous InGa₃Zn₂O₈"}, {"quantity": "the level +3/+2 with the passivant, in eV over the valence edge of amorphous InGa₃Zn₂O₈", "methods_and_checks": ["Plane-wave PAW DFT, with waves that fade out about a cutoff of 510 eV and end at 561, the one k-point (¼, ¼, ¼) and 0.01 eV of Gaussian smearing. The meta-GGA r²SCAN and the screened hybrid HSE06 each relaxed all the atoms, at a fixed lattice. The learned potential PET-MAD proposed the forms. Each defect is in its lowest held charge, and a group such as OH is whole unless a note says otherwise. A layer's band edges are calculated apart, in the same functional on a k-mesh, and lined up by the potential at its inner atoms. They are the bulk material's, and lack a thin layer's confinement, though a monolayer's are those of the lone sheet. A crystal's have r²SCAN's shift from spin–orbit coupling, which nothing else has, and a glass's lie in the tails of its bands. Against 10 measured activation energies of H₂'s reaction with dangling bonds and of the H's loss, with zero-point terms, HSE06 was 0.35 eV off on average (16% of their size). That missed our marks, but beat predicting no change between like cases. The others' mean misses were: HISS 0.36 eV (17%), r²SCAN 0.39 eV (18%). At the Si and Ge of a channel, its barriers counted from H₂ in the gas were on average 0.33 eV too low (21%), and its energies to free an H atom 0.48 eV too high (18%). Some of the measured barriers count from H₂ dissolved in the oxide, which could move that first error by 0.1 eV (6%) either way. Those are all in Si, SiGe, SiC or SiO₂, and no other material's, passivant's or step's energy was checked. r²SCAN's anharmonic X–H stretches were on average 2.6% from 12 measured ones, some of them on free surfaces. That failed our check, as it did no better between like cases than predicting no change. Against 10 measured levels of dangling bonds at Si and SiC under SiO₂, HSE06 was 0.58 eV off on average (28% of the gap). That failed our check, as it did no better between like cases than predicting no change. On Si its +1/0 levels were on average 0.31 eV too low (28%), and its 0/−1 levels 0.13 eV too high (12%). On SiC those of a C adatom over a second-layer C, which may not be the measured centre, were 2.01 eV too high (62%). Against 46 measured levels of main-group defects in bulk crystals, placed in the middle of such stacks' channels, HSE06 gave a value for 43, and was 0.13 eV off on average (7% of the gap). That missed our marks, but beat predicting no change between like cases. Against 24 measured levels of transition metals placed likewise, HSE06 was 0.18 eV off on average (13% of the gap). That passed our check. Against 9 measured levels in insulators, which are less surely assigned, HSE06 gave a value for 7, and was 0.54 eV off on average (8% of the insulator's calculated gap), mostly too low. That missed our marks, but beat predicting no change between like cases. Against 36 measured valence offsets at insulators, HSE06 was 0.73 eV off on average (36% of their size), mostly too low. That missed our marks, but beat predicting no change between like cases. HSE06's isotropic hyperfine couplings were a median of 22% from 9 measured ones. That missed our marks, but beat predicting no change between like cases."], "members": [{"member": "at a depth of 0.3 Å (O216, which was bonded to one Al, one Ga and one Zn)", "note": "In HSE06 these two charges are never the lowest together. In HSE06's charge +3 the passivant has left the vacancy's neighbours, and bonds only to O112. That charge's energies and levels are those of the open vacancy with the passivant beside it. In HSE06's charge +2 the passivant has left the vacancy's neighbours, and bonds only to O112. That charge's energies and levels are those of the open vacancy with the passivant beside it. In HSE06's charge +1 the passivant has left the vacancy's neighbours, and bonds only to O112. That charge's energies and levels are those of the open vacancy with the passivant beside it. Bare: In charge +2 the atoms ended in different forms in HSE06 and r²SCAN, so part of their difference is one of structure. Bare: In HSE06's charge +2 the stack has rebonded well beyond the defect, and an atom over 5 Å away has moved by over 1 Å. Its energy and levels include that rearrangement. With the passivant: In charge +2 the atoms ended in different forms in HSE06 and r²SCAN, so part of their difference is one of structure. With the passivant: In HSE06's charge +3 the stack has rebonded well beyond the defect, and an atom over 5 Å away has moved by over 1 Å. Its energy and levels include that rearrangement.", "HSE06": 3.74, "HISS": 4.43, "TASK": 2.66, "r²SCAN": 2.56}, {"member": "at a depth of 1.1 Å (O117, which was bonded to two Ga and one In)", "note": "In HSE06 these two charges are never the lowest together. In HSE06's charge +3 the passivant has left the vacancy's neighbours, and bonds only to O83. That charge's energies and levels are those of the open vacancy with the passivant beside it. In HSE06's charge +2 the passivant has left the vacancy's neighbours, and bonds only to O130. That charge's energies and levels are those of the open vacancy with the passivant beside it. With the passivant: In HSE06's charge +2 the stack has rebonded well beyond the defect, and an atom over 5 Å away has moved by over 1 Å. Its energy and levels include that rearrangement.", "HSE06": 4.01, "HISS": 4.66, "TASK": 3.49, "r²SCAN": 2.99}, {"member": "at a depth of 2.6 Å (O74, which was bonded to two Zn and one Ga)", "note": "In HSE06 these two charges are never the lowest together. In HSE06's charge +3 the passivant has left the vacancy's neighbours, and bonds only to O104. The vacancy has itself moved or spread, so that charge's energies and levels include a rearrangement, which the bare defect's may lack. In HSE06's charge +2 the passivant has left the vacancy's neighbours, and bonds only to O104. That charge's energies and levels are those of the open vacancy with the passivant beside it. In HSE06's charge +1 the passivant has left the vacancy's neighbours, and bonds only to O104. That charge's energies and levels are those of the open vacancy with the passivant beside it. Bare: In charge +2 and +1 the atoms ended in different forms in HSE06 and r²SCAN, so part of their difference is one of structure. Bare: In HSE06's charge +2 the stack has rebonded well beyond the defect, and an atom over 5 Å away has moved by over 1 Å. Its energy and levels include that rearrangement. With the passivant: In HSE06 these atoms have left their sites in the clean stack, by up to 1.6 Å: in charge +3, Zn60. The energies and levels of such a charge include that rearrangement. With the passivant: In charge +3 the atoms ended in different forms in HSE06 and r²SCAN, so part of their difference is one of structure. With the passivant: In HSE06's charge +3 the stack has rebonded well beyond the defect, and an atom over 5 Å away has moved by over 1 Å. Its energy and levels include that rearrangement.", "HSE06": 3.12, "HISS": 3.76, "TASK": 2.7}, {"member": "at a depth of 4.9 Å (O75, which was bonded to one Ga, one In and one Zn)", "note": "In HSE06 these two charges are never the lowest together. In HSE06's charge +3 the passivant has left the vacancy's neighbours, and bonds only to O224. The vacancy has itself moved or spread, so that charge's energies and levels include a rearrangement, which the bare defect's may lack. In HSE06's charge +2 the passivant has left the vacancy's neighbours, and bonds only to O224. That charge's energies and levels are those of the open vacancy with the passivant beside it. With the passivant: In HSE06 these atoms have left their sites in the clean stack, by up to 2.1 Å: in charge +3, O224. The energies and levels of such a charge include that rearrangement.", "HSE06": 3.2, "HISS": 3.61, "TASK": 2.71, "r²SCAN": 2.29}], "agreement": {"margin": 0.05, "HISS against HSE06": {"on_each_member's_sign": {"agree": 4, "disagree": 0}, "on_each_pair's_order": {"agree": 5, "disagree": 1}, "mean_difference": 0.597, "mean_absolute_difference_as_percent_of_the_mean_size": 17.0, "mean_absolute_difference_in_changes_between_members_as_percent_of_their_mean_size": 26.5}, "TASK against HSE06": {"on_each_member's_sign": {"agree": 4, "disagree": 0}, "on_each_pair's_order": {"agree": 3, "disagree": 0, "too_close_to_tell": 3}, "mean_difference": -0.627, "mean_absolute_difference_as_percent_of_the_mean_size": 17.8, "mean_absolute_difference_in_changes_between_members_as_percent_of_their_mean_size": 62.6}, "r²SCAN against HSE06": {"on_each_member's_sign": {"agree": 3, "disagree": 0}, "on_each_pair's_order": {"agree": 3, "disagree": 0}, "mean_difference": -1.04, "mean_absolute_difference_as_percent_of_the_mean_size": 28.4, "mean_absolute_difference_in_changes_between_members_as_percent_of_their_mean_size": 33.3}}}, {"quantity": "the level +3/+1 with the passivant, in eV over the valence edge of amorphous InGa₃Zn₂O₈", "methods_and_checks": ["Plane-wave PAW DFT, with waves that fade out about a cutoff of 510 eV and end at 561, the one k-point (¼, ¼, ¼) and 0.01 eV of Gaussian smearing. The meta-GGA r²SCAN and the screened hybrid HSE06 each relaxed all the atoms, at a fixed lattice. The learned potential PET-MAD proposed the forms. Each defect is in its lowest held charge, and a group such as OH is whole unless a note says otherwise. A layer's band edges are calculated apart, in the same functional on a k-mesh, and lined up by the potential at its inner atoms. They are the bulk material's, and lack a thin layer's confinement, though a monolayer's are those of the lone sheet. A crystal's have r²SCAN's shift from spin–orbit coupling, which nothing else has, and a glass's lie in the tails of its bands. Against 10 measured activation energies of H₂'s reaction with dangling bonds and of the H's loss, with zero-point terms, HSE06 was 0.35 eV off on average (16% of their size). That missed our marks, but beat predicting no change between like cases. The others' mean misses were: HISS 0.36 eV (17%), r²SCAN 0.39 eV (18%). At the Si and Ge of a channel, its barriers counted from H₂ in the gas were on average 0.33 eV too low (21%), and its energies to free an H atom 0.48 eV too high (18%). Some of the measured barriers count from H₂ dissolved in the oxide, which could move that first error by 0.1 eV (6%) either way. Those are all in Si, SiGe, SiC or SiO₂, and no other material's, passivant's or step's energy was checked. r²SCAN's anharmonic X–H stretches were on average 2.6% from 12 measured ones, some of them on free surfaces. That failed our check, as it did no better between like cases than predicting no change. Against 10 measured levels of dangling bonds at Si and SiC under SiO₂, HSE06 was 0.58 eV off on average (28% of the gap). That failed our check, as it did no better between like cases than predicting no change. On Si its +1/0 levels were on average 0.31 eV too low (28%), and its 0/−1 levels 0.13 eV too high (12%). On SiC those of a C adatom over a second-layer C, which may not be the measured centre, were 2.01 eV too high (62%). Against 46 measured levels of main-group defects in bulk crystals, placed in the middle of such stacks' channels, HSE06 gave a value for 43, and was 0.13 eV off on average (7% of the gap). That missed our marks, but beat predicting no change between like cases. Against 24 measured levels of transition metals placed likewise, HSE06 was 0.18 eV off on average (13% of the gap). That passed our check. Against 9 measured levels in insulators, which are less surely assigned, HSE06 gave a value for 7, and was 0.54 eV off on average (8% of the insulator's calculated gap), mostly too low. That missed our marks, but beat predicting no change between like cases. Against 36 measured valence offsets at insulators, HSE06 was 0.73 eV off on average (36% of their size), mostly too low. That missed our marks, but beat predicting no change between like cases. HSE06's isotropic hyperfine couplings were a median of 22% from 9 measured ones. That missed our marks, but beat predicting no change between like cases."], "members": [{"member": "at a depth of 0.3 Å (O216, which was bonded to one Al, one Ga and one Zn)", "note": "In HSE06's charge +3 the passivant has left the vacancy's neighbours, and bonds only to O112. That charge's energies and levels are those of the open vacancy with the passivant beside it. In HSE06's charge +2 the passivant has left the vacancy's neighbours, and bonds only to O112. That charge's energies and levels are those of the open vacancy with the passivant beside it. In HSE06's charge +1 the passivant has left the vacancy's neighbours, and bonds only to O112. That charge's energies and levels are those of the open vacancy with the passivant beside it. Bare: In charge +2 the atoms ended in different forms in HSE06 and r²SCAN, so part of their difference is one of structure. Bare: In HSE06's charge +2 the stack has rebonded well beyond the defect, and an atom over 5 Å away has moved by over 1 Å. Its energy and levels include that rearrangement. With the passivant: In charge +2 the atoms ended in different forms in HSE06 and r²SCAN, so part of their difference is one of structure. With the passivant: In HSE06's charge +3 the stack has rebonded well beyond the defect, and an atom over 5 Å away has moved by over 1 Å. Its energy and levels include that rearrangement.", "HSE06": 2.7, "HISS": 3.35, "TASK": 1.71, "r²SCAN": 1.7}, {"member": "at a depth of 1.1 Å (O117, which was bonded to two Ga and one In)", "note": "In HSE06's charge +3 the passivant has left the vacancy's neighbours, and bonds only to O83. That charge's energies and levels are those of the open vacancy with the passivant beside it. In HSE06's charge +2 the passivant has left the vacancy's neighbours, and bonds only to O130. That charge's energies and levels are those of the open vacancy with the passivant beside it. With the passivant: In HSE06's charge +2 the stack has rebonded well beyond the defect, and an atom over 5 Å away has moved by over 1 Å. Its energy and levels include that rearrangement.", "HSE06": 3.19, "HISS": 3.77, "TASK": 2.25, "r²SCAN": 2.18}, {"member": "at a depth of 2.6 Å (O74, which was bonded to two Zn and one Ga)", "note": "In HSE06's charge +3 the passivant has left the vacancy's neighbours, and bonds only to O104. The vacancy has itself moved or spread, so that charge's energies and levels include a rearrangement, which the bare defect's may lack. In HSE06's charge +2 the passivant has left the vacancy's neighbours, and bonds only to O104. That charge's energies and levels are those of the open vacancy with the passivant beside it. In HSE06's charge +1 the passivant has left the vacancy's neighbours, and bonds only to O104. That charge's energies and levels are those of the open vacancy with the passivant beside it. Bare: In charge +2 and +1 the atoms ended in different forms in HSE06 and r²SCAN, so part of their difference is one of structure. Bare: In HSE06's charge +2 the stack has rebonded well beyond the defect, and an atom over 5 Å away has moved by over 1 Å. Its energy and levels include that rearrangement. With the passivant: In HSE06 these atoms have left their sites in the clean stack, by up to 1.6 Å: in charge +3, Zn60. The energies and levels of such a charge include that rearrangement. With the passivant: In charge +3 the atoms ended in different forms in HSE06 and r²SCAN, so part of their difference is one of structure. With the passivant: In HSE06's charge +3 the stack has rebonded well beyond the defect, and an atom over 5 Å away has moved by over 1 Å. Its energy and levels include that rearrangement.", "HSE06": 2.4, "HISS": 3.0, "TASK": 1.73, "r²SCAN": 1.52}, {"member": "at a depth of 4.9 Å (O75, which was bonded to one Ga, one In and one Zn)", "note": "In HSE06's charge +3 the passivant has left the vacancy's neighbours, and bonds only to O224. The vacancy has itself moved or spread, so that charge's energies and levels include a rearrangement, which the bare defect's may lack. In HSE06's charge +2 the passivant has left the vacancy's neighbours, and bonds only to O224. That charge's energies and levels are those of the open vacancy with the passivant beside it. With the passivant: In HSE06 these atoms have left their sites in the clean stack, by up to 2.1 Å: in charge +3, O224. The energies and levels of such a charge include that rearrangement.", "HSE06": 2.78, "HISS": 3.21, "TASK": 2.0, "r²SCAN": 1.86}], "agreement": {"margin": 0.05, "HISS against HSE06": {"on_each_member's_sign": {"agree": 4, "disagree": 0}, "on_each_pair's_order": {"agree": 5, "disagree": 1}, "mean_difference": 0.565, "mean_absolute_difference_as_percent_of_the_mean_size": 20.4, "mean_absolute_difference_in_changes_between_members_as_percent_of_their_mean_size": 27.8}, "TASK against HSE06": {"on_each_member's_sign": {"agree": 4, "disagree": 0}, "on_each_pair's_order": {"agree": 5, "disagree": 0, "too_close_to_tell": 1}, "mean_difference": -0.845, "mean_absolute_difference_as_percent_of_the_mean_size": 30.5, "mean_absolute_difference_in_changes_between_members_as_percent_of_their_mean_size": 45.7}, "r²SCAN against HSE06": {"on_each_member's_sign": {"agree": 4, "disagree": 0}, "on_each_pair's_order": {"agree": 6, "disagree": 0}, "mean_difference": -0.952, "mean_absolute_difference_as_percent_of_the_mean_size": 34.4, "mean_absolute_difference_in_changes_between_members_as_percent_of_their_mean_size": 19.2}}}, {"quantity": "the level +2/+1 with the passivant, in eV over the valence edge of amorphous InGa₃Zn₂O₈", "methods_and_checks": ["Plane-wave PAW DFT, with waves that fade out about a cutoff of 510 eV and end at 561, the one k-point (¼, ¼, ¼) and 0.01 eV of Gaussian smearing. The meta-GGA r²SCAN and the screened hybrid HSE06 each relaxed all the atoms, at a fixed lattice. The learned potential PET-MAD proposed the forms. Each defect is in its lowest held charge, and a group such as OH is whole unless a note says otherwise. A layer's band edges are calculated apart, in the same functional on a k-mesh, and lined up by the potential at its inner atoms. They are the bulk material's, and lack a thin layer's confinement, though a monolayer's are those of the lone sheet. A crystal's have r²SCAN's shift from spin–orbit coupling, which nothing else has, and a glass's lie in the tails of its bands. Against 10 measured activation energies of H₂'s reaction with dangling bonds and of the H's loss, with zero-point terms, HSE06 was 0.35 eV off on average (16% of their size). That missed our marks, but beat predicting no change between like cases. The others' mean misses were: HISS 0.36 eV (17%), r²SCAN 0.39 eV (18%). At the Si and Ge of a channel, its barriers counted from H₂ in the gas were on average 0.33 eV too low (21%), and its energies to free an H atom 0.48 eV too high (18%). Some of the measured barriers count from H₂ dissolved in the oxide, which could move that first error by 0.1 eV (6%) either way. Those are all in Si, SiGe, SiC or SiO₂, and no other material's, passivant's or step's energy was checked. r²SCAN's anharmonic X–H stretches were on average 2.6% from 12 measured ones, some of them on free surfaces. That failed our check, as it did no better between like cases than predicting no change. Against 10 measured levels of dangling bonds at Si and SiC under SiO₂, HSE06 was 0.58 eV off on average (28% of the gap). That failed our check, as it did no better between like cases than predicting no change. On Si its +1/0 levels were on average 0.31 eV too low (28%), and its 0/−1 levels 0.13 eV too high (12%). On SiC those of a C adatom over a second-layer C, which may not be the measured centre, were 2.01 eV too high (62%). Against 46 measured levels of main-group defects in bulk crystals, placed in the middle of such stacks' channels, HSE06 gave a value for 43, and was 0.13 eV off on average (7% of the gap). That missed our marks, but beat predicting no change between like cases. Against 24 measured levels of transition metals placed likewise, HSE06 was 0.18 eV off on average (13% of the gap). That passed our check. Against 9 measured levels in insulators, which are less surely assigned, HSE06 gave a value for 7, and was 0.54 eV off on average (8% of the insulator's calculated gap), mostly too low. That missed our marks, but beat predicting no change between like cases. Against 36 measured valence offsets at insulators, HSE06 was 0.73 eV off on average (36% of their size), mostly too low. That missed our marks, but beat predicting no change between like cases. HSE06's isotropic hyperfine couplings were a median of 22% from 9 measured ones. That missed our marks, but beat predicting no change between like cases."], "members": [{"member": "at a depth of 0.3 Å (O216, which was bonded to one Al, one Ga and one Zn)", "note": "In HSE06 these two charges are never the lowest together. In HSE06's charge +3 the passivant has left the vacancy's neighbours, and bonds only to O112. That charge's energies and levels are those of the open vacancy with the passivant beside it. In HSE06's charge +2 the passivant has left the vacancy's neighbours, and bonds only to O112. That charge's energies and levels are those of the open vacancy with the passivant beside it. In HSE06's charge +1 the passivant has left the vacancy's neighbours, and bonds only to O112. That charge's energies and levels are those of the open vacancy with the passivant beside it. Bare: In charge +2 the atoms ended in different forms in HSE06 and r²SCAN, so part of their difference is one of structure. Bare: In HSE06's charge +2 the stack has rebonded well beyond the defect, and an atom over 5 Å away has moved by over 1 Å. Its energy and levels include that rearrangement. With the passivant: In charge +2 the atoms ended in different forms in HSE06 and r²SCAN, so part of their difference is one of structure. With the passivant: In HSE06's charge +3 the stack has rebonded well beyond the defect, and an atom over 5 Å away has moved by over 1 Å. Its energy and levels include that rearrangement.", "HSE06": 1.66, "HISS": 2.27, "TASK": 0.75, "r²SCAN": 0.84}, {"member": "at a depth of 1.1 Å (O117, which was bonded to two Ga and one In)", "note": "In HSE06 these two charges are never the lowest together. In HSE06's charge +3 the passivant has left the vacancy's neighbours, and bonds only to O83. That charge's energies and levels are those of the open vacancy with the passivant beside it. In HSE06's charge +2 the passivant has left the vacancy's neighbours, and bonds only to O130. That charge's energies and levels are those of the open vacancy with the passivant beside it. With the passivant: In HSE06's charge +2 the stack has rebonded well beyond the defect, and an atom over 5 Å away has moved by over 1 Å. Its energy and levels include that rearrangement.", "HSE06": 2.37, "HISS": 2.88, "TASK": 1.01, "r²SCAN": 1.37}, {"member": "at a depth of 2.6 Å (O74, which was bonded to two Zn and one Ga)", "note": "In HSE06 these two charges are never the lowest together. In HSE06's charge +3 the passivant has left the vacancy's neighbours, and bonds only to O104. The vacancy has itself moved or spread, so that charge's energies and levels include a rearrangement, which the bare defect's may lack. In HSE06's charge +2 the passivant has left the vacancy's neighbours, and bonds only to O104. That charge's energies and levels are those of the open vacancy with the passivant beside it. In HSE06's charge +1 the passivant has left the vacancy's neighbours, and bonds only to O104. That charge's energies and levels are those of the open vacancy with the passivant beside it. Bare: In charge +2 and +1 the atoms ended in different forms in HSE06 and r²SCAN, so part of their difference is one of structure. Bare: In HSE06's charge +2 the stack has rebonded well beyond the defect, and an atom over 5 Å away has moved by over 1 Å. Its energy and levels include that rearrangement. With the passivant: In HSE06 these atoms have left their sites in the clean stack, by up to 1.6 Å: in charge +3, Zn60. The energies and levels of such a charge include that rearrangement. With the passivant: In charge +3 the atoms ended in different forms in HSE06 and r²SCAN, so part of their difference is one of structure. With the passivant: In HSE06's charge +3 the stack has rebonded well beyond the defect, and an atom over 5 Å away has moved by over 1 Å. Its energy and levels include that rearrangement.", "HSE06": 1.67, "HISS": 2.24, "TASK": 0.76}, {"member": "at a depth of 4.9 Å (O75, which was bonded to one Ga, one In and one Zn)", "note": "In HSE06 these two charges are never the lowest together. In HSE06's charge +3 the passivant has left the vacancy's neighbours, and bonds only to O224. The vacancy has itself moved or spread, so that charge's energies and levels include a rearrangement, which the bare defect's may lack. In HSE06's charge +2 the passivant has left the vacancy's neighbours, and bonds only to O224. That charge's energies and levels are those of the open vacancy with the passivant beside it. With the passivant: In HSE06 these atoms have left their sites in the clean stack, by up to 2.1 Å: in charge +3, O224. The energies and levels of such a charge include that rearrangement.", "HSE06": 2.36, "HISS": 2.81, "TASK": 1.29, "r²SCAN": 1.44}], "agreement": {"margin": 0.05, "HISS against HSE06": {"on_each_member's_sign": {"agree": 4, "disagree": 0}, "on_each_pair's_order": {"agree": 4, "disagree": 0, "too_close_to_tell": 2}, "mean_difference": 0.535, "mean_absolute_difference_as_percent_of_the_mean_size": 26.6, "mean_absolute_difference_in_changes_between_members_as_percent_of_their_mean_size": 19.1}, "TASK against HSE06": {"on_each_member's_sign": {"agree": 4, "disagree": 0}, "on_each_pair's_order": {"agree": 4, "disagree": 0, "too_close_to_tell": 2}, "mean_difference": -1.06, "mean_absolute_difference_as_percent_of_the_mean_size": 52.7, "mean_absolute_difference_in_changes_between_members_as_percent_of_their_mean_size": 53.5}, "r²SCAN against HSE06": {"on_each_member's_sign": {"agree": 3, "disagree": 0}, "on_each_pair's_order": {"agree": 2, "disagree": 0, "too_close_to_tell": 1}, "mean_difference": -0.913, "mean_absolute_difference_as_percent_of_the_mean_size": 42.9, "mean_absolute_difference_in_changes_between_members_as_percent_of_their_mean_size": 25.4}}}]}